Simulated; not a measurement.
{"formula": "Ti6Be23", "space_group": "Fm-3m", "property": "optical response and colour of a metal", "method": {"name": "r²SCAN", "program": "dft", "known_error": "In our tests on 21 metals, its reflectance near 633 nm missed the measured one by 4 percentage points in the median, but by 19 to 28 in copper, TiN and AuAl₂, and in an earlier test by 38 in VN."}, "notes": ["The spectrum is that of independent particles, without local fields or spin–orbit coupling. The free electrons' damping isn't calculated, but taken as 0.1 eV. The transitions between bands are smeared by 0.1 eV, and their lifetimes, which would smooth peaks and dips, are left out.", "A reflectance is a flat surface's at normal incidence, and the colour is that of its mirror reflection in daylight. They and ε are means over polarisations. The film is free-standing and has that mean ε, and the sunlight is AM1.5G. The sphere is far smaller than the wavelength, and a value for a range is a mean over photon energy.", "These are the figures of the magnetic order that is given, and can change much with that order. The plasma energy and colour can be far off if the moments are false.", "The lowest plasmon is taken as the first energy at which ε₁ rises through zero with an ε₂ under 2, or under 5 if that zero is sharp. The strongest peak of energy loss can lie far higher. Over 8 eV ε₁ often grazes zero, so the plasmon can be many eV wide, and another zero could have counted. Its energy hasn't been tested against measurement."], "caution": "The crystal's structure or ground state is in some doubt; see the notes after the results.", "values": {"unscreened_plasma_energy_of_free_electrons_eV": 2.53, "lowest_plasmon_eV": 18.62, "interband_onset_eV": null, "reflectance_percent": {"450 nm": 56, "550 nm": 53, "633 nm": 55, "650 nm": 55}, "permittivity_at_633_nm": {"ε1": 2.0, "ε2": 24}, "interband_ε2": {"0.5 eV": 44, "0.75 eV": 38, "1 eV": 42, "1.25 eV": 38, "1.5 eV": 31, "2 eV": 23, "3 eV": 14, "5 eV": 7.1}, "colour_CIELAB": {"L*": 78, "a*": 1, "b*": -2, "C*": 2}, "sunlight_absorbed_by_an_opaque_piece_percent": 43, "daylight_through_a_10_nm_film_percent": 20, "absorption_of_a_small_sphere_in_water_um2_per_um3": {"400 to 700 nm": 13, "700 to 1350 nm": 4.2}, "mean_interband_ε2_from_800_to_2500_nm": 38}, "structure": {"cell": {"a": 10.421}, "sites": [["Ti", "24e", 0.3036, 0, 0], ["Be", "4a", 0, 0, 0], ["Be", "24d", 0, 0.25, 0.25], ["Be", "32f", 0.124, 0.124, 0.124], ["Be", "32f", 0.3251, 0.3251, 0.3251]], "relaxed_in": "r²SCAN", "starting_structure": "a calculated one from the Alexandria database"}, "ground_state": {"method": "r²SCAN", "program": "dft", "energy_above_hull_meV_per_atom": 7, "magnetic_order": "ferromagnetic"}, "notes_on_the_results": {"notes": ["The mean ε₁ first rises through zero at 0.41 eV, but with an ε₂ of 59 that is too damped to count as a plasmon. The lowest zero that is sharp, or has little loss, is the plasmon at 18.62 eV.", "Up to 8 eV, the mean ε₂ of the transitions between bands has a local peak of 8.7 at 7.1 eV. It is already over 1 at 0.3 eV, the lowest energy that is looked at, so no onset is given. A clear window, in which it stays under 1 just above the plasmon, is looked for only where the plasmon lies under 5 eV.", "The absorption of a small sphere of it in water has no strong, clear peak between 0.5 and 5 eV, but rises to 69 μm² per μm³ by 5 eV. The sphere's plasmon needs ε₁ near −3.5 and a small ε₂.", "The remaining notes are on the crystal's structure and ground state.", "DFT often gives a metal weak moments that the real one lacks, so this one's may not be real."]}, "run_times": {"this_property": ["r²SCAN single point with independent-particle optics (29 atoms, 8×8×8 k-mesh, 188 bands, k·p interpolation between the k-points, spin-polarised): 31 s on 16 vCPUs (AMD EPYC)."]}}